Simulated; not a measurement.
{"formula": "AgSbO(SeO3)2", "space_group": "Cmcm", "property": "electric field gradients and quadrupole couplings", "method": {"name": "r²SCAN+rVV10", "program": "dft", "known_error": "In our tests on 74 crystals, 83 quadrupole couplings of various elements lay typically 10% from the measured ones, and within 25% four times in five, though small ones can be far off."}, "notes": ["The gradients are for atoms at rest. Vzz is the tensor's principal value of largest size. A coupling is the size of eQVzz/h, for the isotope's tabulated quadrupole moment Q (Stone, IAEA, INDC(NDS)-0833, 2021). A site's number counts its element's sites in the structure's order.", "Spin–orbit coupling is left out, which can move the gradients at and beside Sb. In our tests it moved some heavy elements' by next to nothing, and Bi's in Bi₂Se₃ by over half.", "The remaining notes are on the crystal's structure and ground state.", "r²SCAN+rVV10 puts Cu's and Ag's filled d levels too high, so such a compound's gap is typically 0.8 to 1.5 eV too narrow, and can close."], "structure": {"cell": {"a": 10.713, "b": 7.802, "c": 7.149}, "sites": [["Ag", "4a", 0, 0, 0], ["Sb", "4b", 0, 0.5, 0], ["Se", "8g", 0.2122, 0.2418, 0.25], ["O", "4c", 0, 0.5945, 0.25], ["O", "8g", 0.1516, 0.046, 0.25], ["O", "16h", 0.1305, 0.3252, 0.056]], "relaxed_in": "r²SCAN+rVV10", "starting_structure": "a guess, made by putting other elements into another crystal's structure, and relaxing or resizing it with learned potentials"}, "values": {"sites": {"Ag": {"Vzz_1e21_V_per_m2": 11.7, "asymmetry": 0.06}, "Sb": {"Vzz_1e21_V_per_m2": -11.9, "asymmetry": 0.13, "Vzz_axis": "at 14° to its shortest bond (to O)", "isotope": "121Sb", "quadrupole_coupling_size_MHz": 156, "highest_NQR_line_MHz": 46.6}, "Se": {"Vzz_1e21_V_per_m2": -39.2, "asymmetry": 0.41}, "O1": {"Vzz_1e21_V_per_m2": 13.6, "asymmetry": 0.43, "isotope": "17O", "quadrupole_coupling_size_MHz": 8.44, "highest_NQR_line_MHz": 2.45}, "O2": {"Vzz_1e21_V_per_m2": 12.8, "asymmetry": 0.16, "isotope": "17O", "quadrupole_coupling_size_MHz": 7.92, "highest_NQR_line_MHz": 2.36}, "O3": {"Vzz_1e21_V_per_m2": 14.8, "asymmetry": 0.49, "isotope": "17O", "quadrupole_coupling_size_MHz": 9.19, "highest_NQR_line_MHz": 2.64}}}, "ground_state": {"method": "r²SCAN+rVV10", "program": "dft", "energy_above_hull_meV_per_atom": 0, "magnetic_order": "none"}, "notes_on_the_results": {"notes": ["Among the atoms of Sb, Vzz lies along 2 different directions.", "By Löwdin's projections, Sb's p orbital along the axis of Vzz holds 0.58 electrons, and the two across it 0.58 each on average. These counts move charge from anions to cations, so they compare only between sites with like neighbours, and to about 0.03 electron. In our tests an imbalance of under 0.2 electron followed the gradient poorly."]}, "run_times": {"this_property": ["r²SCAN+rVV10 single point with electric field gradients (22 atoms, 144 k-points): 11 s on 16 vCPUs (AMD EPYC).", "r²SCAN+rVV10 single point (22 atoms, 144 k-points): 16 s on 16 vCPUs (AMD EPYC).", "Together these used 7.2 vCPU-minutes."]}}